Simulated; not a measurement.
{"formula": "GeSe", "space_group": "Pnma", "property": "a dopant's or impurity's charge states, levels and formation energy", "of": {"defect": "interstitial Ti"}, "series": ["Guests between the atoms in GeSe (Pnma)", "Ti between the atoms in different crystals"], "results": {"r²SCAN+rVV10": {"method": {"name": "r²SCAN+rVV10 supercell at one k-point, searched from several starting structures in PBEsol, corrected for its size, and set against HSE06's band edges", "program": "VASP 6.6.1 for the supercells and the alignment of the band edges, and our DFT code for the host's permittivities, gap in HSE06 and competing phases, with our own scripts for the search, the relaxations and the size correction", "known_error": "As it's run here, against 10 measured levels of interstitials (all in Si or Ge), this method was 0.08 eV off on average, or 7% of the gap (18% at worst), where guessing mid-gap is 27% off. Any that it didn't find in the gap (2) count as at its edge. That passed our mark. The tests of the method as it's run here weren't blind: the calculation, and our rules for which values count, were refined after results on those cases had been seen, though nothing was fitted to them. Formation energies were checked only for 8 interstitial 3d metals in Si, and were 0.43 eV (16%) from measured ones on average, and mostly too low.", "formation_energies": "They are VASP's, and aren't shifted to our DFT code's, since no repeat in that code gave one. Only one of the host's elements is set by our DFT code's formation energy of the host. VASP's PAW files here are lighter, and on 247 binary compounds such files' formation energies differed from our DFT code's by 2% on average, but by up to 0.6 eV an ion in oxides."}, "values": {"stable_charges": null, "transition_levels": null, "formation_energy_with_fermi_level_at_valence_band_top_eV": null, "formation_energy_with_fermi_level_in_mid_gap_eV": null}}, "HSE06": {"method": {"name": "HSE06 supercell at one k-point, with the atoms relaxed from where r²SCAN+rVV10 left them after a search in PBEsol, and corrected for its size", "program": "Our DFT code, after the semilocal runs in VASP 6.6.1, with our own scripts for the search, the relaxations and the size correction", "known_error": "As it's run here, against 9 measured levels of interstitials (all in Si or Ge), this method was 0.13 eV off on average, or 12% of the gap (28% at worst), where guessing mid-gap is 26% off. Any that it didn't find in the gap (2) count as at its edge. That missed our pass mark, since it lacked over a fifth of the levels. It gave no value for 1 more. The tests of the method as it's run here weren't blind: the calculation, and our rules for which values count, were refined after results on those cases had been seen, though nothing was fitted to them."}, "values": {"stable_charges": null, "transition_levels": null}}, "DD-RSH-CAM": {"method": {"name": "DD-RSH-CAM supercell at one k-point, with the atoms relaxed from where r²SCAN+rVV10 left them after a search in PBEsol, and corrected for its size", "program": "Our DFT code, after the semilocal runs in VASP 6.6.1, with our own scripts for the search, the relaxations and the size correction", "known_error": "As it's run here, against 9 measured levels of interstitials (all in Si or Ge), this method was 0.23 eV off on average, or 20% of the gap (54% at worst), and mostly too high, where guessing mid-gap is 26% off. Any that it didn't find in the gap (2) count as at its edge. That missed our pass mark, since it lacked over a fifth of the levels. It gave no value for 1 more. The tests of the method as it's run here weren't blind: the calculation, and our rules for which values count, were refined after results on those cases had been seen, though nothing was fitted to them."}, "values": {"stable_charges": null, "transition_levels": null}}}, "explaining_quantities": {"about": "These are for the first supercell, and the charges that came out stable, except those whose energy is only an estimate. Each functional relaxes from the last one's structure, and stops once it's predicted to gain under 8 meV more (16 in r²SCAN, after its first step), so distances may be a few hundredths of an Å off its own minimum, or still the last one's. One k-point can split bonds that should be equal, by as much as 6% for a soft centre in a narrow gap, and so a splitting of that size doesn't show a real distortion. A guest's move off its site may be false too. Orbitals are Kohn–Sham ones at the supercell's one k-point, which misses the band edges, and count from that functional's own valence-band top with no correction for the cell's charge, so they aren't transition levels. The nearest atoms needn't all be bonded.", "host_band_edges_on_r²SCAN+rVV10's_structure_with_the_mean_potentials_aligned": {"r²SCAN+rVV10": {"valence_band_top_eV": 0.0, "conduction_band_bottom_eV": 1.02}, "HSE06": {"valence_band_top_eV": -0.15, "conduction_band_bottom_eV": 1.21}}, "r²SCAN+rVV10": {"moments_and_shares": "within VASP's atomic spheres", "by_charge": {"+4": {"is_settled": false, "nearest_atoms_Å": {"Se": [2.6], "Ge": [2.74, 2.79, 2.99]}, "largest_move_of_a_host_atom_Å": 1.04, "the_cell's_moment_μB": 0, "highest_filled_orbital": {"eV": -0.27, "percent_on_the_guest": 3}, "lowest_empty_orbital": {"percent_on_the_guest": 56}}, "+3": {"is_settled": false, "nearest_atoms_Å": {"Se": [2.63, 2.69], "Ge": [2.68, 2.74, 2.79]}, "largest_move_of_a_host_atom_Å": 1.14, "the_cell's_moment_μB": 1, "highest_filled_orbital": {"eV": 0.32, "percent_on_the_guest": 55}, "lowest_empty_orbital": {"eV": 0.81, "percent_on_the_guest": 48}}, "+2": {"is_settled": false, "nearest_atoms_Å": {"Ge": [2.62, 2.72, 2.92, 2.93]}, "largest_move_of_a_host_atom_Å": 1.07, "the_cell's_moment_μB": 0, "highest_filled_orbital": {"eV": -0.06, "percent_on_the_guest": 22}, "lowest_empty_orbital": {"eV": 0.99, "percent_on_the_guest": 52}}, "+1": {"is_settled": false, "nearest_atoms_Å": {"Se": [2.51], "Ge": [2.6, 2.69, 2.76, 2.97]}, "largest_move_of_a_host_atom_Å": 1.11, "the_cell's_moment_μB": 1, "moment_on_the_guest_μB": 0.78, "highest_filled_orbital": {"eV": 0.52, "percent_on_the_guest": 67}, "lowest_empty_orbital": {"eV": 1.1, "percent_on_the_guest": 40}}, "-1": {"is_settled": false, "nearest_atoms_Å": {"Se": [2.75], "Ge": [2.63, 2.68]}, "largest_move_of_a_host_atom_Å": 1.24, "the_cell's_moment_μB": 1, "moment_on_the_guest_μB": 0.73, "highest_filled_orbital": {"percent_on_the_guest": 64}, "lowest_empty_orbital": {"eV": 1.24, "percent_on_the_guest": 40}}}}, "HSE06": {"moments_and_shares": "Hirshfeld's and Voronoi's, in our DFT code", "by_charge": {"+3": {"is_settled": false, "nearest_atoms_Å": {"Se": [2.54, 2.62, 2.68], "Ge": [2.68, 2.74, 2.84]}, "largest_move_of_a_host_atom_Å": 1.14, "the_cell's_moment_μB": 1, "moment_on_the_guest_μB": 0.85, "highest_filled_orbital": {"eV": -0.05, "percent_on_the_guest": 25}, "lowest_empty_orbital": {"eV": 1.35, "percent_on_the_guest": 20}}, "+2": {"is_settled": false, "nearest_atoms_Å": {"Se": [2.62, 2.64, 2.65], "Ge": [2.71, 2.74]}, "largest_move_of_a_host_atom_Å": 0.98, "the_cell's_moment_μB": 2, "moment_on_the_guest_μB": 1.43, "highest_filled_orbital": {"eV": 0.39, "percent_on_the_guest": 53}, "lowest_empty_orbital": {"eV": 1.54, "percent_on_the_guest": 4}}, "0": {"is_settled": false, "nearest_atoms_Å": {"Ge": [2.74, 2.93], "Se": [2.65, 2.74]}, "largest_move_of_a_host_atom_Å": 1.77, "the_cell's_moment_μB": 2, "moment_on_the_guest_μB": 1.57, "highest_filled_orbital": {"eV": 0.37, "percent_on_the_guest": 47}, "lowest_empty_orbital": {"eV": 1.71, "percent_on_the_guest": 3}}}}, "DD-RSH-CAM": {"moments_and_shares": "Hirshfeld's and Voronoi's, in our DFT code", "by_charge": {"+3": {"is_settled": false, "nearest_atoms_Å": {"Se": [2.56, 2.62, 2.69], "Ge": [2.7, 2.75, 2.88]}, "largest_move_of_a_host_atom_Å": 1.14, "the_cell's_moment_μB": 1, "moment_on_the_guest_μB": 0.91, "highest_filled_orbital": {"eV": -0.15, "percent_on_the_guest": 4}, "lowest_empty_orbital": {"eV": 1.35, "percent_on_the_guest": 14}}, "+2": {"is_settled": false, "nearest_atoms_Å": {"Se": [2.63, 2.65, 2.65], "Ge": [2.77, 2.77]}, "largest_move_of_a_host_atom_Å": 1.03, "the_cell's_moment_μB": 2, "moment_on_the_guest_μB": 1.54, "highest_filled_orbital": {"eV": 0.14, "percent_on_the_guest": 54}, "lowest_empty_orbital": {"eV": 1.53, "percent_on_the_guest": 3}}, "0": {"is_settled": false, "nearest_atoms_Å": {"Se": [2.67, 2.77], "Ge": [2.62, 2.77, 2.94]}, "largest_move_of_a_host_atom_Å": 1.78, "the_cell's_moment_μB": 2, "moment_on_the_guest_μB": 1.66, "highest_filled_orbital": {"eV": 0.24, "percent_on_the_guest": 15}, "lowest_empty_orbital": {"eV": 1.67, "percent_on_the_guest": 2}}}}}, "structure": {"host": {"relaxed_in": "r²SCAN+rVV10", "relaxed_by": "our DFT code", "cell": {"a": 10.967, "b": 3.797, "c": 4.549}, "sites": [["Ge", "4c", 0.1245, 0.25, 0.1161], ["Se", "4c", 0.3517, 0.25, 0.9891]], "starting_structure": "a measured one from the Crystallography Open Database"}, "defect_in_r²SCAN+rVV10": {"supercell_vectors_Å": [[0.0, -3.797, -9.098], [0.0, -11.391, 0.0], [-10.967, 0.0, -4.549]], "the_16_nearest_atoms_from_the_guest_by_charge_Å": {"+4, not settled": [["Se", 0.2, 0.07, 2.41], ["Se", 0.31, 0.03, -2.46], ["Se", -2.02, -1.64, -0.1], ["Se", -1.88, 1.81, -0.04], ["Ge", 0.95, -2.57, -0.07], ["Ge", 1.34, 2.15, -1.16], ["Ge", 2.93, 0.09, 0.61], ["Ge", -3.24, 0.14, 1.28], ["Ge", -2.24, 0.06, -3.02], ["Se", 0.01, -3.68, 2.1], ["Se", 0.28, -3.84, -2.05], ["Se", 0.2, 3.79, 2.21], ["Ge", 0.44, -1.92, 3.97], ["Se", 3.38, 2.04, 2.12], ["Se", 3.48, -1.76, 2.23], ["Ge", 0.58, 2.04, 4.0]], "+3, not settled": [["Se", -0.33, 0.07, 2.5], ["Se", -0.08, 0.1, -2.53], ["Se", -1.99, -1.71, -0.08], ["Ge", 1.17, -2.19, -1.0], ["Se", -1.95, 1.85, -0.06], ["Ge", 1.1, 2.26, -1.1], ["Ge", 2.71, 0.11, 0.65], ["Ge", -2.8, 0.07, 1.5], ["Ge", -2.65, 0.13, -2.91], ["Se", 3.18, -1.81, 2.17], ["Se", 3.09, 2.05, 2.16], ["Se", -0.1, -3.72, 2.31], ["Se", 3.13, -1.83, -2.57], ["Se", 0.01, -3.83, -2.36], ["Ge", 0.14, -1.92, 4.08], ["Se", -0.12, 3.89, 2.35]], "+2, not settled": [["Se", -1.44, -1.85, -0.47], ["Se", 2.39, -0.02, -0.58], ["Se", -1.32, 2.11, -0.09], ["Ge", -1.22, 0.14, 2.31], ["Ge", -0.78, 1.16, -2.34], ["Ge", 1.89, 1.91, 1.13], ["Ge", 1.84, -1.98, 1.13], ["Se", -3.64, 0.09, 1.84], ["Ge", -0.98, -3.55, 2.02], ["Se", -3.12, 0.22, -2.85], ["Ge", 1.82, -1.89, -3.33], ["Ge", 1.93, 1.89, -3.36], ["Ge", -3.92, 1.91, 0.12], ["Ge", -0.85, -3.71, -2.13], ["Se", 2.16, 3.79, -0.51], ["Se", 2.13, -3.83, -0.52]], "+1, not settled": [["Se", -1.39, 2.07, -0.14], ["Se", 2.41, -0.19, -0.65], ["Se", -1.41, -2.03, -0.46], ["Ge", -1.25, 0.04, 2.28], ["Ge", -0.79, 1.07, -2.34], ["Ge", 1.88, 1.75, 0.99], ["Ge", 1.85, -2.06, 1.07], ["Se", -3.66, -0.06, 1.76], ["Ge", 1.91, 1.75, -3.36], ["Se", -3.15, 0.08, -2.85], ["Ge", -1.01, -3.66, 1.91], ["Se", 2.15, 3.67, -0.58], ["Ge", 1.78, -2.04, -3.36], ["Ge", -3.95, 1.79, 0.06], ["Ge", -3.96, -1.98, 0.03], ["Se", -1.25, -1.91, 3.83]], "-1, not settled": [["Se", 1.29, -0.14, 2.13], ["Se", -1.41, 2.03, -0.38], ["Se", -0.67, -2.36, -0.6], ["Ge", -2.42, 0.13, 1.02], ["Ge", 1.93, 1.78, -0.58], ["Se", 1.23, -0.17, -2.45], ["Ge", 1.84, -2.32, -1.14], ["Ge", -1.29, -0.23, -3.18], ["Ge", 4.1, 0.12, 0.25], ["Se", 1.11, 3.6, 1.92], ["Ge", -1.41, 3.79, 1.38], ["Ge", -1.24, -3.91, 1.28], ["Se", -4.3, 0.01, -0.7], ["Ge", 1.52, 1.84, 3.72], ["Se", 1.29, 3.5, -2.44], ["Ge", 1.52, -2.15, 3.69]]}}}, "notes": {"on all the methods": ["Charges from +4 to −2 were calculated, in a supercell of 48 atoms whose images lie 9.9 Å apart. There, at one mean-value k-point, away from Γ, VASP relaxed 33 defect structures with PBEsol, and then, with r²SCAN+rVV10, the best at each charge that the defect held. A relaxation stops, often at its first step in the second functional, once it is predicted to gain under 4 meV more in the first or 8 meV in the second (16 after its first step), and that gain is counted. One that runs out of steps may have up to 50 meV left. The size correction (after Kumagai and Oba) uses a static permittivity of 17 to 22 by axis.", "Only its likeliest places were calculated, so a lower one may have been missed.", "A guest that takes a host atom's site, and leaves that atom between the others, can count as this defect too, but the search often misses such forms. The values aren't compared with those of the two as separate defects, which may cost less.", "Only the nearest neighbours are listed, so longer bonds may be left out.", "Every value leaves out spin–orbit coupling, which in r²SCAN+rVV10 narrows the host's gap by 0.02 eV (2%).", "The host was relaxed with its symmetry kept. On a coarser k-mesh that both codes took, VASP's gap with the supercell's PAW files differs from our DFT code's in HSE06 by −0.004 eV (−0.3%), and in DD-RSH-CAM by +0.037 eV (+2.8%).", "DD-RSH-CAM's share of exact exchange comes from the electronic permittivity in r²SCAN, and wasn't made self-consistent. Fitted to the screening in the random-phase approximation on r²SCAN's bands, its inverse range is 1.23 Å⁻¹.", "The search can miss a lower structure. In the quickest 59 settled defects of a random sample, twelve further random starting structures at each charge that they held lowered the least energy at some Fermi level by over 0.1 eV in 8, in r²SCAN's first supercell, and by up to 1.3 eV (26% of that gap). This record's search had no such random structures.", "These energies are the first supercell's alone, at one k-point. ", "To scale any error here, 0.1 eV is 7.4% of this crystal's gap in HSE06. The tests and other runs of ours that the methods' notes cite mostly used earlier builds of the programs."], "on r²SCAN+rVV10": ["The band edges are HSE06's, by our DFT code, 1.4 eV apart, with the top placed by VASP. Aligned by the mean electrostatic potential, HSE06's valence-band top lies 0.15 eV below r²SCAN+rVV10's, and its conduction-band bottom 0.19 eV above r²SCAN+rVV10's, whose gap is 1.02 eV with the supercell's settings. Unless it is said below, a deep level stays put while those edges move, so its depth changes by that edge's shift.", "The defect's levels aren't settled, since at a charge of 0, −1 and −2 a rearrangement reached the far half of the cell. Started from the same rearrangement, the perfect supercell gains nothing that matters in PBEsol, so the rearrangement is the defect's own, and reaches too far for this cell.", "The study goes on without counting those runs of the defect, so none of the numbers below is settled. That leaves no calculated state at a charge of −2, though one there may be stable. It may lie far lower, so any formation energy below may be far too high, and any charge beyond those that were calculated is a guess. As the Fermi level rises through the gap, the defect's charge goes from +4 to +3, then +2, then +1, then −1. (+4/+3) lies 0.04 eV above the valence-band top and 1.31 eV below the conduction-band bottom. (+3/+2) lies 0.61 eV above the valence-band top and 0.75 eV below the conduction-band bottom. (+2/+1) lies 0.64 eV above the valence-band top and 0.72 eV below the conduction-band bottom. (+1/−1) lies 1.01 eV above the valence-band top and 0.35 eV below the conduction-band bottom. It takes more than one electron at once (negative U), and there the charge 0 lies 0.10 eV higher.", "At a charge of +1, with one unpaired electron and 83% of the atoms' spin on one Ti, it has 3 Se at 2.50 Å and 4 Ge at 2.60 to 2.97 Å, and one Ge atom has moved 1.1 Å off its site.", "These energies put the crystal 12 meV per atom above its competing phases of other formulas, which is within the functional's error, so it is taken as level with them, which narrows the chemical potentials' range or fixes them.", "At a charge of +2 the defect can capture an electron from the conduction-band bottom, which frees 0.72 eV. Its luminescence isn't settled, since its levels aren't, so these numbers are only for information. The atoms then move, by 3.6 amu^½ Å in mass-weighted distance, and give 0.21 eV to phonons, so the emission peaks at 0.50 eV. Of that relaxation, 0.02 eV is the correction for the cell's size, mostly for the ions' polarisation beyond it. The motion and its forces are only those within the cell. By the forces that set off that motion, the phonons' mean energy is 20 meV, and so the Huang–Rhys factor is 10. That makes the band 0.16 eV wide at half its height in the cold, and 0.25 eV at 300 K. The two states' parabolas cross 0.30 eV up, which is the classical barrier to capture without light. Any error in HSE06's gap passes into these energies.", "At a charge of +4, +2, 0, −1 and −2 at least one starting structure didn't settle, or moved atoms too far out for this cell, and is left out. Where Ti has a partly filled d or f shell, its levels are less sure, since r²SCAN misplaces such a shell. The spin isn't settled, since with two unpaired electrons the charge of +2 lies only about 0.10 eV higher than with none. That near the valence-band top, and at so high a charge, (+4/+3) may not lie in the gap at all, given the error of the correction for the cell's size.", "These further numbers aren't settled. States at a charge of 0, −1 and −2 aren't counted, since a rearrangement reached the far half of the cell. If they are counted, then by r²SCAN+rVV10's own states, at +4, +3, +2, +1, 0, −1 and −2, (+1/−1) lies 0.58 eV below the conduction-band bottom, the uncounted state at a charge of 0 misses being stable by 0.18 eV and the uncounted state at a charge of −2 misses being stable by 0.15 eV.", "The chemical potentials rest on energies at 0 K in r²SCAN+rVV10, by our DFT code, of the elements, the host and any competing phases, each relaxed within its symmetry and searched for lower magnetic states in small cells. Those phases were picked from lists of known and predicted crystals by earlier calculations and learned potentials' estimates, so one may have been missed. Unmeasured cells that seem to be only the host with a little of the guest weren't counted."], "on HSE06": ["The defect's levels aren't settled, since at a charge of 0, −1 and −2 a rearrangement reached the far half of the cell. Started from the same rearrangement, the perfect supercell gains nothing that matters in PBEsol, so the rearrangement is the defect's own, and reaches too far for this cell. The study goes on without counting those runs of the defect, so none of the numbers below is settled. That leaves no calculated state at a charge of −2, though one there may be stable. It may lie far lower, so any formation energy below may be far too high, and any charge beyond those that were calculated is a guess.", "Our DFT code then relaxed the perfect cell and twelve of the defect's structures in HSE06, on the same lattice but without dispersion forces. The perfect cell's atoms moved by up to 0.01 Å, which gained 0.01 eV, and the defect's structures were given the same moves beforehand. The valence-band top and the gap of 1.37 eV are HSE06's by our DFT code for the crystal's own cell, whose atoms were relaxed likewise, but on a k-mesh and with its symmetry kept. That widened the gap by 0.01 eV.", "At each structure's end our DFT code searched for a lower electronic state, with the net spin free. The atoms were held in that search, so it can miss a state that is lower only once they have moved. At a charge of 0 the state that counts is that search's, with two unpaired electrons, and lies 0.62 eV below the state with no net spin from which the search began, which is part of its gain on relaxing.", "As the Fermi level rises through the gap, the defect's charge goes from +3 to +2, then 0. (+3/+2) lies 0.54 eV above the valence-band top and 0.83 eV below the conduction-band bottom. (+2/0) lies 0.74 eV above the valence-band top and 0.63 eV below the conduction-band bottom. It takes more than one electron at once, but there the charge +1 lies 0.07 eV higher, so near that a negative U isn't shown.", "Counting from the valence-band top, the study from r²SCAN+rVV10's energies, in HSE06's gap of 1.36 eV on r²SCAN's structure, has (+4/+3) at 0.04 eV; (+3/+2) at 0.61 eV; (+2/+1) at 0.64 eV; (+1/−1) at 1.01 eV.", "The defect's own relaxation in HSE06 gained 0.04 eV at +4, 0.05 eV at +3, 0.35 eV at +2, 0.03 eV at +1, 0.67 eV at 0 and 0.08 eV at −1.", "At a charge of +1 the defect can capture an electron from the conduction-band bottom, which frees 0.70 eV. Its luminescence isn't settled, since its levels aren't, so these numbers are only for information. The atoms then rearrange, by 29.0 amu^½ Å in mass-weighted distance, and give 0.65 eV to phonons, so the emission peaks at 0.05 eV. Of that relaxation, 0.04 eV is the correction for the cell's size, mostly for the ions' polarisation beyond it. The motion and its forces are only those within the cell. An atom moves by 1.5 Å or more, even to the nearest copy of the final structure. By the forces that set off that motion, the phonons' mean energy is 7 meV, and so the Huang–Rhys factor is 87. That makes the band 0.16 eV wide at half its height in the cold, and 0.43 eV at 300 K. The two states' parabolas cross 0.00 eV up, which is the classical barrier to capture without light. Any error in HSE06's gap passes into these energies. This capture is at the level (+1/0), 0.67 eV above the valence-band top and 0.70 eV below the conduction-band bottom. That isn't among the levels above, since the state at a charge of +1 misses being stable by 0.07 eV where it comes nearest.", "At a charge of +4, +2, 0, −1 and −2 at least one starting structure didn't settle, or moved atoms too far out for this cell, and is left out. Where Ti has a partly filled d or f shell, its levels are less sure, since its starting structures and spins come from semilocal functionals, and a hybrid too can misplace such a shell.", "These further numbers aren't settled. States at a charge of 0, −1 and −2 aren't counted, since a rearrangement reached the far half of the cell before the hybrid's own relaxation. If they are counted, then by HSE06's own states, at +4, +3, +2, +1, 0, −1 and −2, (0/−1) lies 0.37 eV below the conduction-band bottom, the uncounted state at a charge of 0 misses being stable by 0.38 eV and the uncounted state at a charge of −2 misses being stable by 0.47 eV."], "on DD-RSH-CAM": ["The defect's levels aren't settled, since at a charge of 0, −1 and −2 a rearrangement reached the far half of the cell. Started from the same rearrangement, the perfect supercell gains nothing that matters in PBEsol, so the rearrangement is the defect's own, and reaches too far for this cell. The study goes on without counting those runs of the defect, so none of the numbers below is settled. That leaves no calculated state at a charge of −2, though one there may be stable. It may lie far lower, so any formation energy below may be far too high, and any charge beyond those that were calculated is a guess.", "Our DFT code then relaxed the perfect cell and twelve of the defect's structures in DD-RSH-CAM, on the same lattice but without dispersion forces. The perfect cell's atoms moved by up to 0.01 Å, which gained 0.01 eV, and the defect's structures were given the same moves beforehand. The valence-band top and the gap of 1.31 eV are DD-RSH-CAM's by our DFT code for the crystal's own cell, whose atoms were relaxed likewise, but on a k-mesh and with its symmetry kept. That hardly changed the gap. DD-RSH-CAM's share of exact exchange falls from 100% at short range to 8% at long range, which is the inverse of the crystal's electronic permittivity, and is half way between at 0.4 Å.", "At each structure's end our DFT code searched for a lower electronic state, with the net spin free. The atoms were held in that search, so it can miss a state that is lower only once they have moved. At a charge of 0 the state that counts is that search's, with two unpaired electrons, and lies 0.79 eV below the state with no net spin from which the search began, which is part of its gain on relaxing.", "As the Fermi level rises through the gap, the defect's charge goes from +3 to +2, then 0. (+3/+2) lies 0.46 eV above the valence-band top and 0.85 eV below the conduction-band bottom. (+2/0) lies 0.76 eV above the valence-band top and 0.54 eV below the conduction-band bottom. It takes more than one electron at once (negative U), and there the charge +1 lies 0.15 eV higher.", "Counting from the valence-band top, the study from r²SCAN+rVV10's energies, in HSE06's gap of 1.4 eV, has (+4/+3) at 0.04 eV; (+3/+2) at 0.61 eV; (+2/+1) at 0.64 eV; (+1/−1) at 1.01 eV. That puts (+4/+3) 1.31 eV, (+3/+2) 0.75 eV, (+2/+1) 0.72 eV and (+1/−1) 0.35 eV below HSE06's conduction-band bottom.", "The defect's own relaxation in DD-RSH-CAM gained 0.03 eV at +4, 0.07 eV at +3, 0.43 eV at +2, 0.04 eV at +1, 0.84 eV at 0 and 0.06 eV at −1.", "At a charge of +1 the defect can capture an electron from the conduction-band bottom, which frees 0.69 eV. Its luminescence isn't settled, since its levels aren't, so these numbers are only for information. The atoms then rearrange, by 29.1 amu^½ Å in mass-weighted distance, and give 0.68 eV to phonons, so the emission peaks at 0.01 eV. Of that relaxation, 0.05 eV is the correction for the cell's size, mostly for the ions' polarisation beyond it. The motion and its forces are only those within the cell. An atom moves by 1.5 Å or more, even to the nearest copy of the final structure. By the forces that set off that motion, the phonons' mean energy is 8 meV, and so the Huang–Rhys factor is 89. That makes the band 0.17 eV wide at half its height in the cold, and 0.44 eV at 300 K. The two states' parabolas cross 0.00 eV up, which is the classical barrier to capture without light. Any error in DD-RSH-CAM's gap passes into these energies. This capture is at the level (+1/0), 0.61 eV above the valence-band top and 0.69 eV below the conduction-band bottom. That isn't among the levels above, since the state at a charge of +1 misses being stable by 0.15 eV where it comes nearest.", "At a charge of +4, +2, 0, −1 and −2 at least one starting structure didn't settle, or moved atoms too far out for this cell, and is left out. Where Ti has a partly filled d or f shell, its levels are less sure, since its starting structures and spins come from semilocal functionals, and a hybrid too can misplace such a shell.", "These further numbers aren't settled. States at a charge of 0, −1 and −2 aren't counted, since a rearrangement reached the far half of the cell before the hybrid's own relaxation. If they are counted, then by DD-RSH-CAM's own states, at +4, +3, +2, +1, 0, −1 and −2, (0/−1) lies 0.33 eV below the conduction-band bottom, the uncounted state at a charge of 0 misses being stable by 0.43 eV and the uncounted state at a charge of −2 misses being stable by 0.69 eV."]}, "run_times": ["HSE06 single point, with a search for lower states, in our DFT code, 2 runs (48 to 49 atoms): 153 to 679 s each on 8 vCPUs (AMD EPYC, Intel Xeon).", "HSE06 relaxation, with a search for lower states, in our DFT code, 15 runs (48 to 49 atoms): 397 to 3,567 s each on 8 vCPUs (AMD EPYC, Intel Xeon).", "HSE06 band edges of the host in our DFT code, 2 runs (8 atoms): 10 to 13 s each on 16 vCPUs (AMD EPYC).", "HSE06 relaxation of the host's own cell in our DFT code (8 atoms): 38 s on 8 vCPUs (Intel Xeon).", "DD-RSH-CAM single point, with a search for lower states, in our DFT code, 2 runs (48 to 49 atoms): 207 to 1,519 s each on 8 vCPUs (AMD EPYC, Intel Xeon).", "DD-RSH-CAM relaxation, with a search for lower states, in our DFT code, 15 runs (48 to 49 atoms): 141 to 7,811 s each on 8 vCPUs (AMD EPYC, Intel Xeon).", "DD-RSH-CAM band edges of the host in our DFT code, 2 runs (8 atoms): 14 to 18 s each on 16 vCPUs (AMD EPYC).", "DD-RSH-CAM relaxation of the host's own cell in our DFT code (8 atoms): 96 s on 8 vCPUs (Intel Xeon)."]}